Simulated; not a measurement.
{"formula": "Fe9ZnGe2", "space_group": "I4/mmm", "property": "magnetic ground state among collinear orders", "method": {"name": "r²SCAN", "program": "dft", "known_error": "On metals of V to Ni other than oxides and halides in our tests, it told rightly whether a magnet has a net moment or is an antiferromagnet in 82 of 96, made strong magnets' net moments 14% too large on average, and gave moments to 13 of 22 that have no magnetic order. Its competing phases and elements may have used any of our builds. Put on one zero, their energies agreed within 0.13 meV per atom in nine of ten, but about one magnetic run in fifty ended in another state."}, "notes": ["The moments are spins alone, and a site's is that within a sphere whose radius is about 0.4 of its atom's shortest bond.", "A label such as Fe1 counts that element's sites, in the structure's order.", "Moments that are too large can reverse the polarisation's sign, as they do in iron.", "r²SCAN puts the magnetic metals Cr, Fe and Co too low in energy beside many of their compounds, so one that has been made can seem unstable, most of all where that element is among its competing phases.", "In our tests r²SCAN made most magnetic metals' net moments too large, a few by over half. A weak moment can be several times too large, and even a large one may not be real."], "caution": "Some of these results are doubtful; see the notes after them.", "structure": {"cell": {"a": 3.796, "c": 20.159}, "sites": [["Fe", "2a", 0, 0, 0], ["Fe", "4d", 0, 0.5, 0.25], ["Fe", "4e", 0, 0, 0.3326], ["Fe", "8g", 0, 0.5, 0.0832], ["Zn", "2b", 0, 0, 0.5], ["Ge", "4e", 0, 0, 0.1667]], "relaxed_in": "r²SCAN", "starting_structure": "a calculated one, made by putting other elements into a structure from the Materials Project or the Crystallography Open Database and relaxing it with the learned potential PET-OMat"}, "values": {"magnetic_order": "ferromagnetic", "kind_of_order_is_decided_in_this_method": true, "net_moment_μB_per_formula_unit": 22.91, "magnetisation_T": 1.84, "site_moments_μB": {"Fe1": 2.63, "Fe2": 2.62, "Fe3": 2.67, "Fe4": 2.71, "Zn": -0.08, "Ge": -0.08}, "spin_polarisation_at_fermi_level_percent": -26, "list_of_orders": [{"order": "parallel spins", "energy_meV_per_magnetic_atom": 0}, {"order": "spins opposed in none of the Fe2–Fe3 pairs at 2.53 Å, half of the Fe1–Fe4 pairs at 2.53 Å and none of the Fe3–Fe4 pairs at 2.55 Å", "energy_meV_per_magnetic_atom": 54}, {"order": "spins opposed in half of the Fe2–Fe3 pairs at 2.53 Å, none of the Fe1–Fe4 pairs at 2.53 Å and none of the Fe3–Fe4 pairs at 2.55 Å", "energy_meV_per_magnetic_atom": 76}, {"order": "spins opposed in all of the Fe2–Fe3 pairs at 2.53 Å, none of the Fe1–Fe4 pairs at 2.53 Å and none of the Fe3–Fe4 pairs at 2.55 Å", "energy_meV_per_magnetic_atom": 86}]}, "ground_state": {"method": "r²SCAN", "program": "dft", "energy_above_hull_meV_per_atom": 51}, "notes_on_the_results": {"notes": ["By their coarse meshes of k-points, the list's energies can be several meV off.", "The polarisation is averaged over about 0.1 eV, and is negative since it favours the minority spin.", "This is the lowest state found from 22 collinear starts. The list's distances and energies, per Fe, are from rougher runs with fewer k-points, on the structure relaxed from parallel spins. With the two compared states relaxed and with the full k-points, the best other state of short period (spins opposed in all of the Fe2–Fe3 pairs at 2.53 Å, none of Fe1–Fe4 at 2.53 Å and none of Fe3–Fe4 at 2.55 Å) lies 72 meV per Fe higher. An order that turns over less often, as with two layers up and two down, or unevenly, as with one spin in four, lies closer to parallel spins, at +45 meV per Fe with the full k-points, but isn't counted as the best other state. The list leaves out further states, from +91 up."]}}